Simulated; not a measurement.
{"formula": "In2BP3O12", "space_group": "P6_3/m", "property": "relaxed structure and ground state", "method": {"name": "AM05", "program": "VASP 6.6.1", "in_general": "The crystal is relaxed with density functional theory in VASP, a plane-wave PAW code, using AM05, a GGA functional, with spin. DFT starts from a learned potential's guess (PET-MAD or PET-OMat) where that lies near the starting structure, and from the starting structure too where the guess goes far. A few collinear magnetic orders are tried wherever a moment survives, and the relaxation keeps the starting symmetry unless such an order lowers it. All this is at 0 K, for perfectly ordered crystals, without zero-point energy, spin–orbit coupling, a Hubbard U or long-range dispersion forces. VASP gives the energies, forces and stresses, and our own optimiser moves the atoms and the cell, with the stress corrected for the finite cutoff."}, "values": {"volume_Å3_per_atom": 12.9, "density_g_per_cm3": 3.76, "band_gap_eV": 4.13, "least_direct_gap_eV": 4.13, "magnetic_order": "none"}, "structure": {"cell": {"a": 8.274, "c": 7.835}, "sites": [["In", "4f", "1/3", "2/3", 0.0444], ["B", "2a", 0, 0, 0.25], ["P", "6h", 0.3515, 0.0415, 0.25], ["O", "6h", 0.0567, 0.1859, 0.25], ["O", "6h", 0.1275, 0.5123, 0.25], ["O", "12i", 0.1523, 0.7306, 0.5862]], "relaxed_in": "AM05", "starting_structure": "a measured one from the Crystallography Open Database", "before_relaxation": {"space_group": "P6_3/m", "cell": {"a": 8.17, "c": 7.737}, "sites": [["In", "4f", "1/3", "2/3", 0.0442], ["B", "2a", 0, 0, 0.25], ["P", "6h", 0.3506, 0.0417, 0.25], ["O", "6h", 0.0611, 0.188, 0.25], ["O", "6h", 0.1251, 0.5137, 0.25], ["O", "12i", 0.1539, 0.7338, 0.5866]]}}, "measured": ["Measured at an unlisted temperature: a = 8.170 Å and c = 7.737 Å (Zhang et al., Journal of Solid State Chemistry, 2010; COD 1563587). The relaxed volume is 3.9% larger. In the measured cell, the relaxed fractional coordinates put every atom within 0.04 Å of its measured place."], "notes_on_the_results": {"notes": ["Relaxed In₂BP₃O₁₂: space group P6_3/m, 36 atoms in the primitive cell, 12.90 Å³ per atom, 3.76 g/cm³", "Neighbours: In has 6 O (3 at 2.09 and 3 at 2.23 Å) [InO₆ octahedron, angles 73 to 98°]. B has 3 O at 1.37 Å. P has 4 O (2 at 1.51, 1 at 1.55 and 1 at 1.60 Å). O1 has 1 B at 1.37 Å and 1 P at 1.60 Å (B–O–P 137°). O2 has 1 P at 1.55 Å and 2 In at 2.23 Å. O3 has 1 P at 1.51 Å and 1 In at 2.09 Å (P–O–In 142°). The shortest In–In distance is 3.22 Å.", "Elemental O couldn't be calculated in AM05, so there is no formation energy.", "Magnetism: no moments survive from a start with parallel spins.", "Band gap (AM05): 4.13 eV, direct, at Γ."]}, "run_times": {"this_calculation": ["The learned potential PET-MAD, first guess at the structure, which DFT may not use (36 atoms): 11 s on 4 vCPUs (AMD EPYC).", "VASP, AM05 single point, 2 runs (36 atoms): 3.0 min (4×4×4 k-mesh) and 7.0 min (3×3×3 k-mesh, spin-polarised, light settings) on 32 vCPUs (AMD EPYC).", "The learned potential PET-OMat, finite-difference Hessian to precondition DFT's relaxation (36 atoms): 14 s on 4 vCPUs (AMD EPYC).", "VASP, AM05 relaxation (36 atoms, 3×3×3 k-mesh, 3 steps): 3.4 min on 32 vCPUs (Intel Xeon).", "VASP, AM05 single point with band energies (36 atoms, 3×3×3 k-mesh, bands at 51 k-points): 7.2 min on 32 vCPUs (AMD EPYC).", "Together these used 11 vCPU-hours."]}}